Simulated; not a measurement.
{"formula": "LaGaAl", "space_group": "Pnma", "property": "plasma frequency and Fermi velocity", "method": {"name": "r²SCAN", "program": "The DFT code and BoltzTraP2 26.3.1", "known_error": "In our tests on 28 metals, its plasma frequencies missed the measured ones by 13% in the median and were mostly too high, most of all in the magnets Fe and FeSn, at 1.7 and 2.6 times the measured."}, "notes": ["BoltzTraP2 interpolated the bands from 880 irreducible k-points. The sums over the Fermi surface are at 300 K, without spin–orbit coupling. The plasma frequency is Drude's, unscreened. All electrons are taken to have one mean free path λ, which isn't calculated. Correlations that make electrons heavier are left out."], "values": {"plasma_frequency_eV": 2.47, "rms_fermi_velocity_1e5_m_per_s": 3.12, "resistivity_times_mean_free_path_1e-16_ohm_m2": 26.8, "lowest_plasma_frequency_eV": 2.16, "highest_plasma_frequency_eV": 2.64, "resistivity_times_mean_free_path_along_best_axis_1e-16_ohm_m2": 23.3, "resistivity_times_mean_free_path_along_worst_axis_1e-16_ohm_m2": 38.1}, "structure": {"cell": {"a": 7.367, "b": 4.345, "c": 8.8}, "sites": [["La", "4c", 0.008, 0.25, 0.1834], ["Ga", "4c", 0.2942, 0.25, 0.906], ["Al", "4c", 0.1558, 0.25, 0.5663]], "relaxed_in": "r²SCAN", "starting_structure": "a calculated one from the Alexandria database"}, "ground_state": {"method": "r²SCAN", "program": "dft", "energy_above_hull_meV_per_atom": 77, "magnetic_order": "none"}, "notes_on_the_results": {"notes": ["The plasma frequency is 2.64 eV along b, 2.59 along a and 2.16 along c, with a root mean square of 2.47. On their own k-mesh, these sums have 0.56 states per eV and atom at the Fermi level.", "The resistivity times λ is 23.3 × 10⁻¹⁶ Ω m² along a, 23.4 along b and 38.1 along c, with a harmonic mean of 26.8.", "The remaining notes are on the crystal's structure and ground state.", "The crystal lies 77 meV per atom above another structure of this formula, one built by analogy with a form of NdGaAl, in space group P-6m2."]}, "run_times": {"this_property": ["r²SCAN single point with band energies, 7 runs (12 atoms, 168 k-points): from 6 s (bands at 140 k-points) to 55 s (bands at 880 k-points) on 16 vCPUs, summing to 3.2 min.", "BoltzTraP2, band interpolation and Boltzmann transport, 4 runs (12 atoms): from 2 s (8 bands, 340 irreducible k-points) to 5 s (8 bands, 880 irreducible k-points) on 4 vCPUs (AMD EPYC), summing to 13 s.", "Together these used 52 vCPU-minutes."]}}